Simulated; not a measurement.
{"formula": "SrGa4O7", "space_group": "C2/c", "property": "core-level shift in X-ray photoemission", "of": {"line": "O 1s", "reference": "IrO₂, in space group 136"}, "method": {"name": "r²SCAN without spin–orbit coupling, with a core electron taken out of one atom in a supercell of 48 atoms, and the valence electrons relaxed (ΔSCF). Our own script subtracts the reference crystal's result", "program": "VASP 6.6.1, with our DFT code and pydefect 0.10.1 for a charged supercell's images", "known_error": "In our tests on 16 lines of oxides with a gap, 11 shifts were 0.4 to 1.5 eV above the measured ones, by 1.1 on average, and the others, which were Ti's and those of the narrow-gap Bi₂O₂Se, were up to 0.8 below them."}, "notes": ["The hole leaves the supercell charged. The screening part includes a correction of +0.75 eV for its periodic images, with the electrons' permittivity of 3.1 to 3.2 that our DFT code gives in r²SCAN.", "Counted from the valence band's top, as the known error's measurements of such crystals are too, a shift tells as much of that top as of the atom's charge. Counted from the Fermi level, as most spectra are, the line would lie higher by up to that top's real distance from the conduction band. The top is r²SCAN's, whose error differs between kinds of state, so a small shift between two crystals with unlike tops may be the functional's.", "The sites of O are numbered as the structure lists them, and a value without a site is the mean over its atoms.", "A positive shift is a higher binding energy than the reference's. The initial-state part is from the level's depth in the ground state, and the screening part is positive where the hole is screened less well than in the reference. Satellites, vibrations and surfaces are left out.", "The level's depth is from the crystal's own cell, and the screening part from two runs of the supercell with the same settings, with the hole and without. There the hole's atom is a species of its own, and the others may have softer PAW files.", "The reference was calculated at its measured structure.", "The remaining notes are on the crystal's structure and ground state.", "The gap in r²SCAN is typically 20 to 30% too narrow, by our tests."], "values": {"binding_energy_from_the_valence_band_top_eV": 528.78, "binding_energy_shift_eV": -1.22, "initial_state_part_eV": -3.3, "screening_part_eV": 2.08, "binding_energy_from_the_valence_band_top_by_site_eV": {"O1": 528.51, "O2": 528.51, "O3": 528.56, "O4": 529.4}, "binding_energy_shift_by_site_eV": {"O1": -1.49, "O2": -1.49, "O3": -1.44, "O4": -0.6}, "initial_state_part_by_site_eV": {"O1": -3.53, "O2": -3.55, "O3": -3.55, "O4": -2.68}, "screening_part_by_site_eV": {"O1": 2.04, "O2": 2.06, "O3": 2.11, "O4": 2.07}, "counted_from": "the valence band's top", "reference_counted_from": "the Fermi level"}, "structure": {"cell": {"a": 13.488, "b": 9.214, "c": 5.712, "beta": 105.81}, "sites": [["Sr", "4e", 0, 0.1869, 0.25], ["Ga", "8f", 0.1195, 0.4396, 0.7595], ["Ga", "8f", 0.1684, 0.0881, 0.7971], ["O", "4e", 0, 0.4651, 0.25], ["O", "8f", 0.1163, 0.0456, 0.053], ["O", "8f", 0.1205, 0.2576, 0.6466], ["O", "8f", 0.1887, 0.4375, 0.0946]], "relaxed_in": "r²SCAN", "starting_structure": "a measured one from the Crystallography Open Database"}, "ground_state": {"method": "r²SCAN", "program": "our DFT code", "energy_above_hull_meV_per_atom": 4, "magnetic_order": "none"}, "run_times": {"this_property": ["Our DFT code, r²SCAN DFPT permittivity and Born charges with their ground state (24 atoms, 32 k-points, 192-point k-mesh for the field's response in a reduced basis): 3.2 min on 16 vCPUs (AMD EPYC).", "pydefect, image-charge correction: 1 s on 4 vCPUs (AMD EPYC).", "Its runs, timed or not, include those on its reference."]}}